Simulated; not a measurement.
{"conductor": "RhAl (CsCl type)", "boundary": "Σ3 (111)[1-10] symmetric tilt boundary", "disorientation_deg": 60, "series": ["The resistance of grain boundaries in RhAl (CsCl type): symmetric tilt about [1-10]", "The resistance of grain boundaries in RhAl (CsCl type): symmetric tilt about [11-2]", "The resistance of grain boundaries in RhAl (CsCl type): twist on (111)", "The resistance of grain boundaries in RhAl (CsCl type): the misorientation of the (111) twin, on other planes through [1-10]", "The resistance of the Σ3 (111)[1-10] symmetric tilt boundary in cubic conductors"], "method": "Landauer transmission at zero bias between two semi-infinite perfect crystals, from plane-wave PAW DFT in our DFT code, in r²SCAN, PBEsol and LAK (the meta-GGA of Lebeda, Aschebrock and Kümmel), all on one structure. The junction's potential comes from a slab of 55 atoms, with about 15 Å or more of each crystal, k-points that span 38 Å or more, a Gaussian smearing of 0.1 eV and no search for lower electronic states. The program then solved that slab again with Fermi–Dirac occupations at 300 K, on k-points that it chose for an error of 1% in the resistance (102 inequivalent ones in r²SCAN, where the table of runs counts the first run's). Each crystal's potential comes from a bulk run of its own. The plane waves fade out smoothly around 450 eV in r²SCAN, 360 eV in PBEsol and 570 eV in LAK. The conductance per area, G, is averaged over the electrons' energies at 300 K, with the atoms at rest, and is summed over 783 inequivalent k-points in r²SCAN, which the program refined. With G₁ and G₂ the perfect crystals' ballistic conductances, the specific resistance is 1/G − (1/G₁ + 1/G₂)/2, a formula that takes the arriving electrons' directions to be randomised. 1 fΩ m² is 10⁻¹⁵ Ω m².", "structure_found_by": "The clean boundary is flat, ordered and at 0 K. 989 trials on interatomic potentials, ranked by the learned potential PET-MAD, proposed its forms, at the crystal's own composition. r²SCAN relaxed the best in a periodic bicrystal, whose boundaries are about 12 Å apart, and this is the lowest that ended soundly, or the simplest that ties with it. It was then set between two perfect crystals at r²SCAN's lattice, which were held at the offset of that bicrystal's grains, and r²SCAN relaxed the 18 Å between them again, in a slab with about 7 Å or more of each.", "tests": "On 15 ordered grain boundaries in 11 conductors, 25 Å of each crystal in the slab changed the resistance by at most 0.5%. Relaxing a region about 10 Å thicker around each of those boundaries changed its resistance by at most 2%. As a second code, SIESTA with TBtrans repeated 200 of our smaller ordered boundaries in PBEsol, on the same structures and by the same formula. Of those, 95 had a guest, and 183 were drawn at random. It gave no result on 2 more. Our DFT code's whole resistance differed from SIESTA's by a median 1.3%, and by at most 20%.", "lab_check": "We found no usable measurement of the resistance of a boundary or fault in such a compound. On elemental metals' clean boundaries this method missed its lab check, as in earlier studies, since real polycrystals resisted up to several times as much.", "doubts": ["Some of these results are doubtful; see the notes after them."], "results": {"r²SCAN": {"specific_resistance_fOhm_m2": 1.15, "conductance_per_fOhm_m2": 0.2837, "perfect_crystal's_ballistic_conductance_per_fOhm_m2": 0.42, "percent_of_channels_reflected": 32.5, "program's_estimate_of_the_k_sum's_error_in_the_conductance_percent": 0.2}, "PBEsol": {"specific_resistance_fOhm_m2": 1.11, "conductance_per_fOhm_m2": 0.2911, "perfect_crystal's_ballistic_conductance_per_fOhm_m2": 0.43, "percent_of_channels_reflected": 32.3, "program's_estimate_of_the_k_sum's_error_in_the_conductance_percent": 0.2}, "LAK": {"specific_resistance_fOhm_m2": 1.22, "conductance_per_fOhm_m2": 0.2717, "perfect_crystal's_ballistic_conductance_per_fOhm_m2": 0.406, "percent_of_channels_reflected": 33.0, "program's_estimate_of_the_k_sum's_error_in_the_conductance_percent": 0.2}}, "range_across_methods_as_percent_of_their_mean": 9.4, "resistivity_that_one_such_boundary_across_a_line_every_10_nm_would_add_uOhm_cm": {"r²SCAN": 11.5, "PBEsol": 11.1, "LAK": 12.2}, "copper_calculated_likewise": {"boundary": "Σ5 (210)[001] symmetric tilt boundary", "specific_resistance_fOhm_m2": {"r²SCAN": 0.142, "PBEsol": 0.14, "LAK": 0.146}, "this_boundary's_over_that": {"r²SCAN": 8.1, "PBEsol": 7.9, "LAK": 8.4}}, "the_boundary": {"about": "In r²SCAN, for the clean boundary in the periodic bicrystal. A bond joins unlike atoms within 3.22 Å. An atom is disturbed if its neighbours lie, as a root mean square, over a tenth of the shortest bond from their places in either grain.", "lattice_constants_A": [2.979, 2.979, 2.979], "energy_J_m2": 1.667, "excess_volume_A3_per_A2": 0.4, "repeat's_area_A2": 15.4, "the_boundary's_plane_is": "a mirror", "disturbed_atoms_per_nm2": 32.5, "net_bonds_missing_per_nm2": 13.0, "shortest_distances_A": {"bicrystal": {"Al–Al": 2.45, "Al–Rh": 2.46, "Rh–Rh": 2.96}, "bulk": {"Al–Al": 2.98, "Al–Rh": 2.58, "Rh–Rh": 2.98}}}, "its_electrons": {"method": "r²SCAN", "percent_reflected_at_0.15_eV_below_the_Fermi_level_at_it_and_0.15_eV_above": [24, 32, 41]}, "structure": {"repeat_in_the_plane_A": [[4.2123, 0.0, 0.0], [2.1061, 3.648, 0.0]], "lower_crystal": {"fills_the_heights_below_A": 3.207, "vectors_A": [[-2.1061, 3.648, 0.0], [-4.2123, 0.0, 0.0], [-2.1061, 1.216, 1.7197]], "atoms_A": [["Rh", 0.0, 0.0, 3.637], ["Al", 0.0, 0.0, 6.217]]}, "atoms_between_A": [["Rh", 0.0, 0.0, 3.638], ["Al", 4.212, 2.432, 4.492], ["Rh", 2.106, 1.216, 5.353], ["Al", 0.0, 0.0, 6.202], ["Rh", 4.212, 2.432, 7.068], ["Al", 2.106, 1.216, 7.955], ["Rh", 0.0, 0.0, 8.749], ["Al", 4.212, 2.432, 9.724], ["Rh", 2.106, 1.216, 10.493], ["Al", 0.0, 0.0, 11.209], ["Rh", 4.212, 2.432, 12.434], ["Al", 0.0, 0.0, 13.658], ["Rh", 2.106, 1.216, 14.374], ["Al", 4.212, 2.432, 15.143], ["Rh", 0.0, 0.0, 16.118], ["Al", 2.106, 1.216, 16.912], ["Rh", 4.212, 2.432, 17.799], ["Al", 0.0, 0.0, 18.665], ["Rh", 2.106, 1.216, 19.514], ["Al", 4.212, 2.432, 20.375], ["Rh", 0.0, 0.0, 21.23]], "upper_crystal": {"fills_the_heights_above_A": 21.66, "vectors_A": [[2.1061, -3.648, 0.0], [4.2123, 0.0, 0.0], [2.1061, -1.216, 1.7197]], "atoms_A": [["Rh", 0.0, 0.0, 16.071], ["Al", 0.0, 0.0, 18.65]]}}, "notes_on_the_results": {"doubts": ["In r²SCAN, PBEsol and LAK: a crystal's potential in the slab strays from its bulk's by over 0.15 eV somewhere, so the slab may be too short."]}, "run_times": ["r²SCAN relaxation between two leads, in our DFT code (37 atoms): 14 s on 16 vCPUs (AMD EPYC).", "r²SCAN transmission in our DFT code (55 atoms): 286 s on 32 vCPUs (AMD EPYC).", "PBEsol transmission in our DFT code (55 atoms): 204 s on 32 vCPUs (AMD EPYC).", "LAK transmission in our DFT code (55 atoms): 411 s on 32 vCPUs (AMD EPYC)."]}